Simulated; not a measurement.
{"formula": "FeSn", "space_group": "Pmma", "property": "electric field gradients and quadrupole couplings", "method": {"name": "r²SCAN", "program": "our DFT code", "known_error": "In our tests on 74 crystals, none a known magnet or with a U, 83 quadrupole couplings lay typically 10% from the measured ones, but small ones can be far off, and in four salts with nearly degenerate d orbitals Fe's Mössbauer splittings were mostly 1.6 to 3 times too large."}, "notes": ["The gradients are for atoms at rest. Vzz is the tensor's principal value of largest size. A site's number counts its element's sites in the structure's order.", "Spin–orbit coupling is left out, which can move the gradients at and beside Sn. In our tests it moved some heavy elements' by next to nothing, and Bi's in Bi₂Se₃ by over half.", "The gradients are those of the magnetic state, whose order, uneven filling of the orbitals or slight distortion can give a site a gradient or an asymmetry that the structure's symmetry forbids. Where it makes a site's atoms differ, the largest is given.", "The remaining notes are on the crystal's structure and ground state.", "r²SCAN puts the magnetic metals Cr, Fe and Co too low in energy beside many of their compounds, so one that has been made can seem unstable, most of all where that element is among its competing phases. r²SCAN puts grey tin, the reference for Sn, about 0.1 eV per atom too far below white tin, the metal (against the real difference in Mehl et al., arXiv:2010.07168). So a metal's formation energy can be about 0.1 eV too high for each Sn atom, as our fit to measured intermetallics also finds, with a wide scatter. That changes its energy above the hull only where elemental Sn is a competing phase.", "r²SCAN can give a metal moments that are too large, or that the real one lacks, and can choose the wrong order."], "caution": "Some of these results are doubtful; see the notes after them.", "values": {"sites": {"Fe1": {"Vzz_1e21_V_per_m2": 9.49, "asymmetry": 0.14, "Vzz_axis": "at 75° to its shortest bond (to Fe)"}, "Fe2": {"Vzz_1e21_V_per_m2": -4.96, "asymmetry": 0.42, "Vzz_axis": "along b"}, "Sn1": {"Vzz_1e21_V_per_m2": 16.5, "asymmetry": 0.42}, "Sn2": {"Vzz_1e21_V_per_m2": 11.5, "asymmetry": 0.2}}}, "structure": {"cell": {"a": 5.072, "b": 3.997, "c": 7.292}, "sites": [["Fe", "2a", 0, 0, 0], ["Fe", "2f", 0.25, 0.5, 0.1214], ["Sn", "2e", 0.25, 0, 0.3705], ["Sn", "2f", 0.25, 0.5, 0.7607]], "relaxed_in": "r²SCAN", "starting_structure": "a calculated one from the Open Quantum Materials Database"}, "ground_state": {"method": "r²SCAN", "program": "our DFT code", "energy_above_hull_meV_per_atom": 151, "magnetic_order": "ferromagnetic"}, "repeats": [{"of": "a calculation of field gradients", "report": ["Electric field gradients at Fe, by VASP in r²SCAN, for the crystal at rest. Vzz is the tensor's principal value of largest size, in 10²¹ V/m², and η its asymmetry. Every atom is held where it was in our DFT code's calculation of the field gradients.", "Fe1: Vzz = +9.70 at 75° to its shortest bond (to Fe) and η = 0.14.", "Fe2: Vzz = −5.21 along b and η = 0.39.", "Of these sites Fe1 counts, since its gradient is the largest.", "Vzz at other sites: Sn1 +16.0, Sn2 +11.4.", "Spin–orbit coupling is left out, which can move the gradients at and beside Sn.", "In our tests in r²SCAN, gradients of over 10²¹ V/m² differed between the two codes by 2.5% in the median, and by 14% or more at one site in ten.", "The number of sites follows from the structure, which the repeat holds, so it isn't checked."]}], "notes_on_the_results": {"notes": ["By Löwdin's projections, Fe1's d orbitals hold 6.72 electrons, and dxy + dx²−y² − (dxz + dyz)/2 − dz² is +0.20, with z along the axis of Vzz; Fe2's d orbitals hold 6.86 electrons, and dxy + dx²−y² − (dxz + dyz)/2 − dz² is −0.09, with z along the axis of Vzz. These counts move charge from anions to cations, so they compare only between sites with like neighbours, and to about 0.03 electron. A positive imbalance makes Vzz more positive, but uneven p orbitals, which aren't counted, often outweigh it.", "At Sn1 and Sn2, a coarser mesh of k-points may change the gradient by up to a quarter, or by 0.04 × 10²¹ V/m² where it is small.", "The remaining notes are on the crystal's structure and ground state.", "Another structure of this formula, a measured one (COD 1523159) in space group P6/mmm, lies 83 meV per atom below the crystal."]}, "run_times": {"this_property": ["Our DFT code, r²SCAN single point with electric field gradients, 2 runs (8 atoms, spin-polarised): 64 s (1,188 k-points) and 1.9 min (2,640 k-points) on 16 vCPUs (AMD EPYC).", "Our DFT code, r²SCAN single point (8 atoms, 640 k-points, spin-polarised): 37 s on 16 vCPUs (AMD EPYC).", "Together these used 58 vCPU-minutes."]}}